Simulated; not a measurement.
{"formula": "Y3Pt4Ge4", "space_group": "Immm", "property": "Bader charges", "method": {"name": "r²SCAN, with Bader's analysis of the density", "program": "our DFT code", "known_error": "In our tests on over 100 crystals, our DFT code's and VASP's mean charges of an element differed by 0.01 e in the median, and by about 0.3 e at most, in perchlorates, where our DFT code's match a calculation with all the electrons."}, "notes": ["Sites are numbered by element in the order of the structure's list, and are given only where an element's atoms differ by 0.05 e or more.", "A Bader charge is not an oxidation state: in a salt it's usually smaller, and in an alloy it also counts how the atoms share the space.", "Our own script averages the atoms' charges, and gives any maximum of the density on a bond between two like atoms of a non-metal or metalloid to those atoms.", "Electrons between the atoms, as in an electride, count as an atom's unless the density has a maximum there.", "The values leave out spin–orbit coupling."], "values": {"mean_charges_e": {"Y": 1.75, "Pt": -1.04, "Ge": -0.27}, "charges_of_unlike_sites_e": {"Ge1": -0.76, "Ge2": 0.22}, "mean_basin_volumes_Å3": {"Y": 14.7, "Pt": 22.0, "Ge": 18.1}}, "structure": {"cell": {"a": 4.179, "b": 7.081, "c": 13.822}, "sites": [["Y", "2a", 0, 0, 0], ["Y", "4j", 0.5, 0, 0.3744], ["Pt", "8l", 0, 0.2984, 0.3267], ["Ge", "4h", 0, 0.1867, 0.5], ["Ge", "4i", 0, 0, 0.2204]], "relaxed_in": "r²SCAN", "starting_structure": "a calculated one from the Alexandria database"}, "ground_state": {"method": "r²SCAN", "program": "our DFT code", "energy_above_hull_meV_per_atom": 46, "magnetic_order": "none"}, "run_times": {"this_property": ["Our DFT code, r²SCAN single point with Bader charges (11 atoms, 432 k-points): 37 s on 4 vCPUs (AMD EPYC)."]}}